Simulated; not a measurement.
{"material": "amorphous Al₀.₉Ta₀.₁O₁.₆ on InP", "family": "amorphous insulators on silicon, germanium and other cubic channels", "design": {"channel": "InP", "host": "Al", "guest": "Ta", "share": 0.1, "nitrogen": 0}, "what": "one periodic stack of amorphous Al₀.₉Ta₀.₁O₁.₆ and InP(001), with two interfaces", "formula": "Al58In48Ta6O114P40", "method": "A stack is periodic, with two abrupt interfaces on InP(001), and has no native oxide, interlayer, hydrogen or fixed charge. Both of the channel's faces end in In. The insulator has just enough extra anions to take the electrons of the faces' cut bonds. The insulator was melted and quenched between the faces by the learned potential PET-MAD, with every mass set to 25 u, under restraints that keep the channel whole, its back bonds free of anions, the anions apart and the film unpolarised. Then r²SCAN relaxed it for up to about eight steps at one k-point, with the channel's inner planes held, and lined up the two sides by the potentials at their atoms. The insulator's edges are medians over 6 cells of the glass alone, which PET-MAD quenched and r²SCAN relaxed. They are from PBE0 with 1/ε∞ of exact exchange, in one snapshot of PET-MAD's zero-point and 300 K vibrations. The channel's edges are HSE06's at r²SCAN's lattice, with the valence edge raised as spin–orbit coupling raises r²SCAN's. The code is our DFT code, but for the channel's lattice and spin–orbit shift and the glass's ε∞, which are VASP's.", "check_against_measurements": {"summary": "This method failed its check, against internal photoemission from one group on 12 channels and photoemission from seven groups on silicon. Between channels, a change in the insulator's conduction edge over the channel's valence edge was 0.68 eV off (root mean square), where 0.5 was allowed and predicting no change gives 0.70. A change of insulator was 0.69 eV off for electrons, against 0.64, and 0.87 for holes, against 0.92. Without silica, both were about twice as far off as predicting no change. Against internal photoemission, the conduction edges of insulators other than silica lay 0.5 eV too low on silicon, on average, and 0.5 eV too high on germanium. Barriers for holes were 0.7 eV too high on average, and Al₂O₃'s and HfO₂'s on silicon 0.9 to 2.3 eV too high. Nine of the alloy channels weren't compared, SiGe among them. The channel's gap, which the barrier for electrons subtracts, is unchecked, as are the density, the permittivity and the bonds.", "properties": {}}, "caveats": ["The potential feels no long-range field, and it sets where the ions near the interface end up, and so the interface's dipole. Melting eight pairs again in r²SCAN moved their mean barriers by up to 0.7 eV, and the standard errors leave that out.", "A stack has a gap if r²SCAN gives it over 0.3 eV at its one k-point. The others are averaged in, and the mean is unsound if they are the majority.", "By our own rule, a cell is partly crystallised if its cations' strongest Bragg peak is over half a perfect crystal's. Glassy ones have 0.15 to 0.4 of it, and some lie between.", "The hybrid's gaps of these glasses can miss those of real films by about 2 eV either way. Silica's is 9.9 eV against a measured 8.9 (Afanas'ev and Stesmans, 2000)."], "against_photoemission": "This very pair wasn't compared. In the check's Al₂O₃ on InP, the insulator's conduction edge over the channel's valence edge is within 0.1 eV of one group's measured value, and the barrier for holes is 1.08 eV above what follows from that group's gap of the insulator. This design may miss by another amount.", "this_stack": {"electron_barrier_ev": 2.892, "hole_barrier_ev": 2.931, "r2scan_gap_at_one_k_point_ev": 1.417}, "mean_of_all_stacks": {"electron_barrier_ev": 2.819, "hole_barrier_ev": 3.008, "percent_with_a_gap": 100.0}, "partly_crystallised": false, "strongest_bragg_peak_of_the_cations": 0.222, "mean_atom_of_the_channel_faces": {"bonds_to_insulator_anions": 2.312, "bonds_to_insulator_cations": 0.625, "bonds_along_the_face": 0.0, "share_with_under_four_bonds": 0.0}, "largest_force_left_ev_angstrom": 0.103, "quench_ps": 13.8, "structure_from_learned_potential": {"lattice_angstrom": [[11.81, 0.0, 0.0], [0.0, 11.81, 0.0], [0.0, 0.0, 33.513]], "sites_fractional": [["In", 0.9925, 0.9929, 0.4424], ["In", 0.2486, 0.2399, 0.4385], ["In", 0.0395, 0.525, 0.4394], ["In", 0.2709, 0.756, 0.4479], ["In", 0.5043, 0.9943, 0.4394], ["In", 0.7114, 0.2327, 0.4478], ["In", 0.4817, 0.4983, 0.4354], ["In", 0.7859, 0.7622, 0.4298], ["P", 0.1245, 0.3698, 0.3972], ["P", 0.3788, 0.1195, 0.3961], ["P", 0.1288, 0.8703, 0.4009], ["P", 0.3661, 0.6329, 0.3937], ["P", 0.6209, 0.3731, 0.3975], ["P", 0.8635, 0.1284, 0.4026], ["P", 0.6303, 0.8722, 0.3952], ["P", 0.8938, 0.6185, 0.392], ["In", 0.9922, 0.2465, 0.3545], ["In", 0.2469, 0.9957, 0.3539], ["In", 0.0095, 0.7562, 0.3514], ["In", 0.2479, 0.4989, 0.3522], ["In", 0.4992, 0.2504, 0.3523], ["In", 0.7517, 0.004, 0.3529], ["In", 0.4997, 0.7496, 0.3521], ["In", 0.7497, 0.4966, 0.3532], ["P", 0.125, 0.125, 0.3083], ["P", 0.375, 0.375, 0.3083], ["P", 0.125, 0.625, 0.3083], ["P", 0.375, 0.875, 0.3083], ["P", 0.625, 0.125, 0.3083], ["P", 0.875, 0.375, 0.3083], ["P", 0.625, 0.625, 0.3083], ["P", 0.875, 0.875, 0.3083], ["In", 0.0, 0.0, 0.2643], ["In", 0.25, 0.25, 0.2643], ["In", 0.0, 0.5, 0.2643], ["In", 0.25, 0.75, 0.2643], ["In", 0.5, 0.0, 0.2643], ["In", 0.75, 0.25, 0.2643], ["In", 0.5, 0.5, 0.2643], ["In", 0.75, 0.75, 0.2643], ["P", 0.125, 0.375, 0.2202], ["P", 0.375, 0.125, 0.2202], ["P", 0.125, 0.875, 0.2202], ["P", 0.375, 0.625, 0.2202], ["P", 0.625, 0.375, 0.2202], ["P", 0.875, 0.125, 0.2202], ["P", 0.625, 0.875, 0.2202], ["P", 0.875, 0.625, 0.2202], ["In", 0.0, 0.25, 0.1762], ["In", 0.25, 0.0, 0.1762], ["In", 0.0, 0.75, 0.1762], ["In", 0.25, 0.5, 0.1762], ["In", 0.5, 0.25, 0.1762], ["In", 0.75, 0.0, 0.1762], ["In", 0.5, 0.75, 0.1762], ["In", 0.75, 0.5, 0.1762], ["P", 0.125, 0.125, 0.1322], ["P", 0.375, 0.375, 0.1322], ["P", 0.125, 0.625, 0.1322], ["P", 0.375, 0.875, 0.1322], ["P", 0.625, 0.125, 0.1322], ["P", 0.875, 0.375, 0.1322], ["P", 0.625, 0.625, 0.1322], ["P", 0.875, 0.875, 0.1322], ["In", 0.9969, 0.0008, 0.092], ["In", 0.2497, 0.254, 0.0911], ["In", 0.9963, 0.5064, 0.089], ["In", 0.2514, 0.7499, 0.0864], ["In", 0.5022, 0.9971, 0.0893], ["In", 0.7432, 0.257, 0.089], ["In", 0.4954, 0.5127, 0.0835], ["In", 0.7431, 0.7537, 0.0856], ["P", 0.1422, 0.397, 0.0501], ["P", 0.3687, 0.1225, 0.0504], ["P", 0.1153, 0.8781, 0.0479], ["P", 0.3727, 0.6478, 0.0321], ["P", 0.6258, 0.3819, 0.0407], ["P", 0.881, 0.1334, 0.0504], ["P", 0.6296, 0.8925, 0.0423], ["P", 0.8758, 0.6277, 0.042], ["In", 0.0253, 0.2521, 0.0161], ["In", 0.2185, 0.027, 0.0101], ["In", 0.9862, 0.773, 0.0003], ["In", 0.2516, 0.4985, 0.9931], ["In", 0.4889, 0.2452, 0.0065], ["In", 0.7673, 0.0379, 0.9981], ["In", 0.4902, 0.8073, 0.9914], ["In", 0.7864, 0.4706, 0.0002], ["O", 0.4181, 0.8005, 0.5685], ["O", 0.1767, 0.4667, 0.864], ["O", 0.3382, 0.1559, 0.7982], ["Al", 0.2678, 0.7003, 0.6875], ["O", 0.3319, 0.3236, 0.6636], ["Al", 0.3275, 0.9483, 0.9156], ["O", 0.7832, 0.8984, 0.6951], ["Al", 0.1199, 0.8903, 0.6419], ["O", 0.0837, 0.5406, 0.7246], ["O", 0.1242, 0.1644, 0.7548], ["O", 0.3956, 0.4997, 0.6083], ["Al", 0.6784, 0.1674, 0.6766], ["O", 0.7314, 0.4157, 0.6901], ["Al", 0.1911, 0.1077, 0.5108], ["O", 0.8785, 0.1034, 0.5837], ["O", 0.1448, 0.4657, 0.6245], ["O", 0.0708, 0.0182, 0.6585], ["Al", 0.6127, 0.6599, 0.5095], ["O", 0.2578, 0.8305, 0.8936], ["O", 0.5114, 0.9647, 0.538], ["Al", 0.0582, 0.0516, 0.7806], ["Al", 0.0377, 0.3633, 0.636], ["Al", 0.3473, 0.7108, 0.878], ["Al", 0.8561, 0.3927, 0.513], ["O", 0.7401, 0.5556, 0.6249], ["O", 0.0913, 0.0893, 0.5499], ["O", 0.606, 0.1045, 0.4752], ["O", 0.547, 0.0414, 0.756], ["Al", 0.7767, 0.4947, 0.8895], ["Al", 0.8578, 0.8355, 0.8685], ["O", 0.34, 0.1253, 0.7134], ["O", 0.0461, 0.2448, 0.6057], ["O", 0.4149, 0.0104, 0.6568], ["Ta", 0.2943, 0.2279, 0.7519], ["Al", 0.5539, 0.4507, 0.8792], ["O", 0.4303, 0.1722, 0.9497], ["Al", 0.1882, 0.1279, 0.9294], ["Al", 0.6943, 0.522, 0.5765], ["Al", 0.0503, 0.0115, 0.8586], ["O", 0.1617, 0.233, 0.8406], ["Al", 0.816, 0.0803, 0.8265], ["O", 0.0616, 0.5861, 0.8019], ["Al", 0.9388, 0.187, 0.9095], ["O", 0.742, 0.6983, 0.4851], ["O", 0.4682, 0.3586, 0.54], ["Al", 0.3719, 0.3032, 0.9347], ["O", 0.4825, 0.6052, 0.7652], ["Al", 0.2979, 0.4562, 0.6426], ["Ta", 0.771, 0.3733, 0.7397], ["O", 0.3021, 0.6124, 0.9146], ["O", 0.6805, 0.9658, 0.9417], ["O", 0.0048, 0.3215, 0.9066], ["O", 0.7488, 0.2475, 0.6401], ["O", 0.1285, 0.1584, 0.9798], ["O", 0.4699, 0.221, 0.6044], ["O", 0.1619, 0.6141, 0.4698], ["O", 0.9079, 0.4335, 0.6375], ["O", 0.004, 0.8857, 0.8826], ["O", 0.1283, 0.0992, 0.4639], ["Al", 0.5526, 0.8814, 0.7583], ["O", 0.7807, 0.0281, 0.7783], ["Al", 0.4372, 0.501, 0.5599], ["O", 0.2325, 0.2731, 0.9175], ["Al", 0.2278, 0.5123, 0.7331], ["O", 0.3598, 0.365, 0.983], ["O", 0.5333, 0.1669, 0.6837], ["O", 0.272, 0.6835, 0.7401], ["O", 0.4856, 0.4573, 0.8337], ["O", 0.2841, 0.5469, 0.6843], ["O", 0.7334, 0.3388, 0.4936], ["O", 0.818, 0.8178, 0.6187], ["O", 0.1571, 0.0063, 0.8209], ["Al", 0.6135, 0.7093, 0.9031], ["Al", 0.3465, 0.3617, 0.5083], ["Ta", 0.9512, 0.6047, 0.7429], ["Al", 0.5644, 0.2827, 0.5707], ["O", 0.5169, 0.8931, 0.7062], ["O", 0.1074, 0.4972, 0.9473], ["O", 0.573, 0.5665, 0.5513], ["O", 0.0606, 0.1032, 0.9003], ["O", 0.6433, 0.5687, 0.8914], ["Al", 0.9289, 0.6017, 0.5274], ["Al", 0.8772, 0.5854, 0.6427], ["Al", 0.7348, 0.829, 0.9511], ["O", 0.6129, 0.1241, 0.9884], ["O", 0.0882, 0.7581, 0.9536], ["O", 0.2416, 0.9052, 0.6082], ["Al", 0.4704, 0.873, 0.6571], ["O", 0.4872, 0.7484, 0.8836], ["O", 0.7458, 0.9618, 0.5296], ["O", 0.9261, 0.3638, 0.9851], ["O", 0.2727, 0.7566, 0.5114], ["O", 0.6192, 0.7344, 0.9568], ["Al", 0.9306, 0.7871, 0.5899], ["Al", 0.7543, 0.3974, 0.637], ["O", 0.7584, 0.774, 0.9028], ["O", 0.9215, 0.7555, 0.7551], ["O", 0.2929, 0.4936, 0.782], ["O", 0.8526, 0.1114, 0.9433], ["O", 0.8883, 0.6179, 0.6926], ["Al", 0.6661, 0.1199, 0.7682], ["O", 0.9783, 0.6527, 0.6121], ["O", 0.8194, 0.5125, 0.548], ["Al", 0.3702, 0.7044, 0.7795], ["Al", 0.9714, 0.4324, 0.9409], ["Al", 0.5589, 0.8534, 0.5709], ["Al", 0.5448, 0.0716, 0.9439], ["Ta", 0.8334, 0.8884, 0.7465], ["O", 0.7923, 0.9714, 0.8643], ["O", 0.0455, 0.8782, 0.592], ["Ta", 0.4819, 0.4565, 0.7794], ["O", 0.3712, 0.3735, 0.4575], ["O", 0.9629, 0.0764, 0.8226], ["O", 0.2639, 0.237, 0.5059], ["Al", 0.7871, 0.8275, 0.5141], ["O", 0.8262, 0.1784, 0.8733], ["O", 0.8316, 0.4968, 0.9391], ["O", 0.9484, 0.2951, 0.5313], ["O", 0.2933, 0.069, 0.8856], ["Al", 0.7539, 0.0559, 0.9074], ["O", 0.9014, 0.5137, 0.8656], ["Al", 0.1032, 0.1514, 0.6431], ["Al", 0.0598, 0.2816, 0.7288], ["O", 0.6329, 0.4003, 0.77], ["O", 0.9285, 0.5059, 0.4862], ["O", 0.3988, 0.885, 0.4692], ["Al", 0.3109, 0.7724, 0.6033], ["Al", 0.7291, 0.9001, 0.6455], ["O", 0.8767, 0.8731, 0.4682], ["O", 0.7147, 0.2058, 0.7281], ["Al", 0.1555, 0.963, 0.5695], ["O", 0.8437, 0.8659, 0.9828], ["O", 0.2428, 0.1428, 0.6253], ["Al", 0.1428, 0.3258, 0.8782], ["Al", 0.3708, 0.8791, 0.5217], ["O", 0.3736, 0.7595, 0.6527], ["O", 0.6883, 0.1775, 0.817], ["O", 0.0849, 0.665, 0.8797], ["O", 0.8969, 0.7456, 0.5405], ["O", 0.6238, 0.1338, 0.9], ["O", 0.6908, 0.837, 0.7671], ["Al", 0.2108, 0.6206, 0.5217], ["O", 0.6876, 0.3746, 0.8751], ["O", 0.4542, 0.9409, 0.9449], ["O", 0.227, 0.992, 0.9505], ["Al", 0.11, 0.7953, 0.905], ["O", 0.5115, 0.6183, 0.4768], ["O", 0.8876, 0.7366, 0.8345], ["O", 0.9199, 0.3086, 0.7424], ["Al", 0.2025, 0.5525, 0.8188], ["O", 0.6502, 0.7691, 0.5436], ["O", 0.3115, 0.5024, 0.5282], ["O", 0.3017, 0.6684, 0.8286], ["O", 0.8386, 0.5065, 0.7635], ["O", 0.4385, 0.8309, 0.7836], ["Al", 0.9799, 0.1866, 0.563], ["O", 0.2279, 0.6644, 0.5848], ["O", 0.6496, 0.1604, 0.5617], ["O", 0.0678, 0.2682, 0.6769], ["Al", 0.7516, 0.1358, 0.6016], ["Al", 0.2513, 0.117, 0.8377], ["O", 0.1906, 0.3555, 0.7371], ["O", 0.6592, 0.3834, 0.5922], ["Al", 0.9753, 0.6236, 0.8433], ["Ta", 0.3827, 0.1801, 0.6465], ["O", 0.4153, 0.3315, 0.7505], ["O", 0.9752, 0.9692, 0.7506], ["O", 0.7069, 0.0486, 0.6433], ["Al", 0.6317, 0.0496, 0.5242], ["O", 0.1504, 0.768, 0.6678], ["Al", 0.4725, 0.0445, 0.7076], ["O", 0.259, 0.9817, 0.5305], ["O", 0.4687, 0.3807, 0.91], ["Al", 0.107, 0.5889, 0.5959], ["Al", 0.6841, 0.2318, 0.8658], ["O", 0.5881, 0.8622, 0.6241], ["Al", 0.1687, 0.5636, 0.9053], ["O", 0.0718, 0.5806, 0.5443]]}, "structure_after_r2scan": {"lattice_angstrom": [[11.81, 0.0, 0.0], [0.0, 11.81, 0.0], [0.0, 0.0, 33.513]], "sites_fractional": [["In", 0.994, 0.9813, 0.4423], ["In", 0.2474, 0.23, 0.4383], ["In", 0.0426, 0.5179, 0.4395], ["In", 0.2751, 0.7429, 0.4488], ["In", 0.503, 0.9847, 0.4394], ["In", 0.7101, 0.2198, 0.4471], ["In", 0.4792, 0.4901, 0.436], ["In", 0.7846, 0.7552, 0.428], ["P", 0.1254, 0.3627, 0.397], ["P", 0.3801, 0.1132, 0.3959], ["P", 0.1322, 0.8618, 0.4011], ["P", 0.3677, 0.6256, 0.3933], ["P", 0.622, 0.3676, 0.3983], ["P", 0.8658, 0.1206, 0.4028], ["P", 0.6302, 0.8679, 0.3942], ["P", 0.8961, 0.6115, 0.3918], ["In", 0.9902, 0.2433, 0.3546], ["In", 0.2449, 0.9924, 0.3542], ["In", 0.008, 0.7539, 0.3517], ["In", 0.2454, 0.4953, 0.3522], ["In", 0.498, 0.2487, 0.3527], ["In", 0.7508, 0.0019, 0.3528], ["In", 0.4977, 0.7468, 0.3518], ["In", 0.7479, 0.4937, 0.3535], ["P", 0.125, 0.125, 0.3083], ["P", 0.375, 0.375, 0.3083], ["P", 0.125, 0.625, 0.3083], ["P", 0.375, 0.875, 0.3083], ["P", 0.625, 0.125, 0.3083], ["P", 0.875, 0.375, 0.3083], ["P", 0.625, 0.625, 0.3083], ["P", 0.875, 0.875, 0.3083], ["In", 0.0, 0.0, 0.2643], ["In", 0.25, 0.25, 0.2643], ["In", 0.0, 0.5, 0.2643], ["In", 0.25, 0.75, 0.2643], ["In", 0.5, 0.0, 0.2643], ["In", 0.75, 0.25, 0.2643], ["In", 0.5, 0.5, 0.2643], ["In", 0.75, 0.75, 0.2643], ["P", 0.125, 0.375, 0.2202], ["P", 0.375, 0.125, 0.2202], ["P", 0.125, 0.875, 0.2202], ["P", 0.375, 0.625, 0.2202], ["P", 0.625, 0.375, 0.2202], ["P", 0.875, 0.125, 0.2202], ["P", 0.625, 0.875, 0.2202], ["P", 0.875, 0.625, 0.2202], ["In", 0.0, 0.25, 0.1762], ["In", 0.25, 0.0, 0.1762], ["In", 0.0, 0.75, 0.1762], ["In", 0.25, 0.5, 0.1762], ["In", 0.5, 0.25, 0.1762], ["In", 0.75, 0.0, 0.1762], ["In", 0.5, 0.75, 0.1762], ["In", 0.75, 0.5, 0.1762], ["P", 0.125, 0.125, 0.1322], ["P", 0.375, 0.375, 0.1322], ["P", 0.125, 0.625, 0.1322], ["P", 0.375, 0.875, 0.1322], ["P", 0.625, 0.125, 0.1322], ["P", 0.875, 0.375, 0.1322], ["P", 0.625, 0.625, 0.1322], ["P", 0.875, 0.875, 0.1322], ["In", 0.9964, 0.0009, 0.0918], ["In", 0.2488, 0.2548, 0.0907], ["In", 0.9959, 0.5063, 0.0885], ["In", 0.2503, 0.7496, 0.0863], ["In", 0.5013, 0.9981, 0.089], ["In", 0.7425, 0.2571, 0.0885], ["In", 0.4949, 0.5122, 0.0832], ["In", 0.7433, 0.7523, 0.0853], ["P", 0.1414, 0.3972, 0.0483], ["P", 0.3662, 0.1219, 0.0493], ["P", 0.1118, 0.8754, 0.0471], ["P", 0.3694, 0.6456, 0.0311], ["P", 0.6227, 0.3798, 0.0392], ["P", 0.8779, 0.1305, 0.0493], ["P", 0.6282, 0.8912, 0.0417], ["P", 0.8724, 0.6236, 0.0404], ["In", 0.0236, 0.2499, 0.016], ["In", 0.215, 0.0248, 0.0095], ["In", 0.9822, 0.7708, 0.9993], ["In", 0.2488, 0.4966, 0.9902], ["In", 0.4855, 0.243, 0.0045], ["In", 0.7609, 0.0332, 0.9973], ["In", 0.4875, 0.8036, 0.9915], ["In", 0.7834, 0.4661, 0.9978], ["O", 0.4223, 0.7816, 0.5684], ["O", 0.1665, 0.4583, 0.8604], ["O", 0.3369, 0.1257, 0.7981], ["Al", 0.2681, 0.6831, 0.6873], ["O", 0.3339, 0.3036, 0.6634], ["Al", 0.319, 0.9388, 0.9159], ["O", 0.7802, 0.8799, 0.6964], ["Al", 0.121, 0.8653, 0.6383], ["O", 0.0818, 0.5161, 0.7221], ["O", 0.1212, 0.137, 0.7539], ["O", 0.4, 0.4791, 0.6089], ["Al", 0.6792, 0.1462, 0.6759], ["O", 0.733, 0.3967, 0.6887], ["Al", 0.195, 0.092, 0.5098], ["O", 0.8811, 0.0904, 0.5823], ["O", 0.1486, 0.4474, 0.6251], ["O", 0.0703, 0.993, 0.6544], ["Al", 0.6093, 0.6479, 0.5095], ["O", 0.2498, 0.8218, 0.8927], ["O", 0.5164, 0.9452, 0.5379], ["Al", 0.0539, 0.0304, 0.7822], ["Al", 0.0414, 0.3421, 0.6351], ["Al", 0.339, 0.7026, 0.876], ["Al", 0.8601, 0.3752, 0.5115], ["O", 0.7429, 0.5347, 0.6234], ["O", 0.0924, 0.0686, 0.5477], ["O", 0.6064, 0.0916, 0.4752], ["O", 0.5465, 0.0236, 0.7559], ["Al", 0.7689, 0.4903, 0.8868], ["Al", 0.8508, 0.8308, 0.8685], ["O", 0.3404, 0.1053, 0.7133], ["O", 0.054, 0.2269, 0.6032], ["O", 0.416, 0.9879, 0.6569], ["Ta", 0.29, 0.2011, 0.7531], ["Al", 0.5471, 0.444, 0.8765], ["O", 0.4221, 0.166, 0.9483], ["Al", 0.1833, 0.1216, 0.929], ["Al", 0.6968, 0.5015, 0.5751], ["Al", 0.0429, 0.0017, 0.8601], ["O", 0.1641, 0.2248, 0.8372], ["Al", 0.8116, 0.0713, 0.8262], ["O", 0.0531, 0.5807, 0.7988], ["Al", 0.9319, 0.1821, 0.9088], ["O", 0.7322, 0.6913, 0.4821], ["O", 0.4708, 0.3395, 0.54], ["Al", 0.3651, 0.2962, 0.9322], ["O", 0.4708, 0.5929, 0.7605], ["Al", 0.3021, 0.4376, 0.6434], ["Ta", 0.7674, 0.3538, 0.7386], ["O", 0.2927, 0.602, 0.9116], ["O", 0.672, 0.9593, 0.9401], ["O", 0.998, 0.3163, 0.9032], ["O", 0.748, 0.2276, 0.6394], ["O", 0.127, 0.1569, 0.9788], ["O", 0.4703, 0.1986, 0.6039], ["O", 0.1673, 0.6017, 0.4704], ["O", 0.9106, 0.4109, 0.6355], ["O", 0.9959, 0.8785, 0.8848], ["O", 0.1317, 0.0869, 0.4626], ["Al", 0.5516, 0.8647, 0.7603], ["O", 0.7776, 0.0126, 0.7788], ["Al", 0.4405, 0.4819, 0.5604], ["O", 0.2257, 0.2662, 0.9149], ["Al", 0.2195, 0.4726, 0.7303], ["O", 0.3575, 0.3645, 0.9793], ["O", 0.5342, 0.1447, 0.6831], ["O", 0.2727, 0.7037, 0.7377], ["O", 0.4828, 0.4551, 0.8303], ["O", 0.2864, 0.5272, 0.6862], ["O", 0.7352, 0.3256, 0.4925], ["O", 0.8221, 0.8041, 0.6178], ["O", 0.1505, 0.9917, 0.8231], ["Al", 0.6046, 0.702, 0.9024], ["Al", 0.3499, 0.346, 0.5079], ["Ta", 0.9506, 0.5834, 0.7411], ["Al", 0.5651, 0.2619, 0.5708], ["O", 0.5152, 0.8716, 0.7079], ["O", 0.1017, 0.4881, 0.9445], ["O", 0.5756, 0.5471, 0.5499], ["O", 0.0548, 0.0997, 0.8996], ["O", 0.634, 0.5613, 0.8906], ["Al", 0.9347, 0.5804, 0.5284], ["Al", 0.88, 0.5626, 0.641], ["Al", 0.7284, 0.8233, 0.9496], ["O", 0.6083, 0.1216, 0.9857], ["O", 0.0838, 0.7435, 0.953], ["O", 0.2436, 0.8847, 0.6057], ["Al", 0.4725, 0.8505, 0.6585], ["O", 0.4779, 0.7408, 0.8832], ["O", 0.7492, 0.9448, 0.5267], ["O", 0.9206, 0.3555, 0.9833], ["O", 0.2755, 0.7436, 0.512], ["O", 0.6127, 0.7289, 0.9557], ["Al", 0.9308, 0.7673, 0.5882], ["Al", 0.7557, 0.3771, 0.6359], ["O", 0.7503, 0.7658, 0.901], ["O", 0.9172, 0.7334, 0.7521], ["O", 0.2806, 0.4844, 0.7782], ["O", 0.8455, 0.1067, 0.9424], ["O", 0.8896, 0.5964, 0.6904], ["Al", 0.6642, 0.1035, 0.7677], ["O", 0.9778, 0.632, 0.6097], ["O", 0.8234, 0.4911, 0.5475], ["Al", 0.3651, 0.6987, 0.7778], ["Al", 0.9673, 0.4227, 0.9396], ["Al", 0.5621, 0.8345, 0.5721], ["Al", 0.5374, 0.0659, 0.9425], ["Ta", 0.8298, 0.8679, 0.7481], ["O", 0.7857, 0.9656, 0.8645], ["O", 0.0488, 0.8545, 0.5879], ["Ta", 0.4753, 0.4461, 0.7763], ["O", 0.3721, 0.3612, 0.457], ["O", 0.9585, 0.0653, 0.8228], ["O", 0.2668, 0.222, 0.5051], ["Al", 0.7882, 0.8091, 0.5129], ["O", 0.8201, 0.1726, 0.8722], ["O", 0.829, 0.4877, 0.9355], ["O", 0.9536, 0.2746, 0.5275], ["O", 0.2869, 0.0603, 0.8863], ["Al", 0.7461, 0.051, 0.9069], ["O", 0.8824, 0.5196, 0.8584], ["Al", 0.1033, 0.128, 0.6409], ["Al", 0.0537, 0.2516, 0.7273], ["O", 0.6245, 0.3879, 0.7657], ["O", 0.9316, 0.4909, 0.4856], ["O", 0.4015, 0.8719, 0.4689], ["Al", 0.3139, 0.7523, 0.6029], ["Al", 0.7319, 0.8805, 0.6462], ["O", 0.8805, 0.8579, 0.4669], ["O", 0.7128, 0.1864, 0.7269], ["Al", 0.1586, 0.9428, 0.567], ["O", 0.8397, 0.8611, 0.98], ["O", 0.2448, 0.1208, 0.6251], ["Al", 0.1376, 0.3165, 0.8751], ["Al", 0.3762, 0.8636, 0.522], ["O", 0.3759, 0.7384, 0.6519], ["O", 0.6852, 0.1685, 0.8152], ["O", 0.0755, 0.6586, 0.8773], ["O", 0.8969, 0.7243, 0.5387], ["O", 0.6162, 0.1279, 0.8981], ["O", 0.6889, 0.8178, 0.7689], ["Al", 0.2165, 0.6059, 0.5232], ["O", 0.6812, 0.3687, 0.8721], ["O", 0.4465, 0.935, 0.9447], ["O", 0.2169, 0.9835, 0.9502], ["Al", 0.1031, 0.7856, 0.9049], ["O", 0.5032, 0.6125, 0.4774], ["O", 0.8886, 0.7472, 0.8304], ["O", 0.916, 0.2857, 0.7408], ["Al", 0.194, 0.5455, 0.8155], ["O", 0.6542, 0.7509, 0.5449], ["O", 0.317, 0.4859, 0.528], ["O", 0.2937, 0.6585, 0.8264], ["O", 0.8363, 0.487, 0.7611], ["O", 0.443, 0.8164, 0.7882], ["Al", 0.9843, 0.1696, 0.561], ["O", 0.2337, 0.6436, 0.5827], ["O", 0.6515, 0.1407, 0.5615], ["O", 0.0645, 0.2418, 0.6752], ["Al", 0.7542, 0.1166, 0.6013], ["Al", 0.2465, 0.1028, 0.8381], ["O", 0.1842, 0.3254, 0.7355], ["O", 0.6603, 0.3635, 0.5911], ["Al", 0.9663, 0.6261, 0.8395], ["Ta", 0.3838, 0.1589, 0.6465], ["O", 0.4039, 0.3131, 0.7527], ["O", 0.9727, 0.9467, 0.7525], ["O", 0.7107, 0.0285, 0.6426], ["Al", 0.6346, 0.0321, 0.5236], ["O", 0.1526, 0.7369, 0.6605], ["Al", 0.4725, 0.0234, 0.7079], ["O", 0.2645, 0.9675, 0.5292], ["O", 0.4594, 0.3676, 0.9043], ["Al", 0.1116, 0.5719, 0.5965], ["Al", 0.6778, 0.2251, 0.864], ["O", 0.5908, 0.8418, 0.6253], ["Al", 0.1591, 0.5543, 0.902], ["O", 0.077, 0.5598, 0.5445]]}, "definitions": "The barrier for holes is the channel's valence edge less the insulator's, and that for electrons is the insulator's conduction edge less the channel's. By our own rule, the glass's valence edge passes over one filled level for every 20 anions, which in oxides usually puts it 0.2 to 0.7 eV under the highest, and with nitrogen can put it further. Its conduction edge passes over up to as many empty levels that are spread over fewer than ten atoms.", "run_times": ["r²SCAN and HSE06 on the channel's crystal in our DFT code (8 atoms): 28 s on 16 vCPUs (AMD EPYC).", "melt, quench and vibrations of the glass with PET-MAD, 6 runs (120 atoms): 1,662 to 2,682 s each on 4 vCPUs (AMD EPYC).", "r²SCAN relaxation of the glass in our DFT code, 6 runs (120 atoms): 97 to 299 s each on 16 vCPUs (AMD EPYC, Intel Xeon).", "levels of the glass in our DFT code, once with HSE06 and twice with dielectric-dependent PBE0, 6 runs (120 atoms): 149 to 371 s each on 16 vCPUs (AMD EPYC, Intel Xeon).", "melt and quench of the insulator on the channel with PET-MAD, 10 runs (266 atoms): 840 to 1,699 s each on 16 vCPUs (AMD EPYC, Intel Xeon).", "r²SCAN relaxation of the stack in our DFT code, 10 runs (266 atoms): 179 to 318 s each on 16 vCPUs (AMD EPYC, Intel Xeon)."]}